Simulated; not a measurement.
{"formula": "LaCu2O4", "space_group": "C2/c", "property": "shifts of the vibrations at Γ with pressure", "method": {"name": "harmonic modes at Γ, from force constants by displacements in r²SCAN, in cells with 2% less and more volume, with the shape and atoms relaxed, in the same magnetic order", "program": "The DFT code, with our own scripts for the modes and their slopes", "known_error": "We haven't tested a magnet's slopes against measurement, but in 14 insulators without moments, half of 62 measured slopes, all under 10 cm⁻¹ per GPa, were met within 0.4."}, "notes": ["A Grüneisen parameter is −d ln ν/d ln V, and a slope is that times the frequency over the bulk modulus, both at zero pressure and 0 K.", "In our tests, two codes' Grüneisen parameters differed by up to 0.15 for lines above 170 cm⁻¹, and mostly by up to 0.4 for those from 90 to 150, and none under 90 was compared. For a line near 90 cm⁻¹ that pressure softens fast, they were −5.9 and −4.4.", "Polar modes are taken at their transverse frequencies.", "The cell's angles change too, so the axes' changes needn't add up to the volume's.", "The remaining notes are on the crystal's structure and ground state.", "r²SCAN can choose the wrong magnetic order, or give one to a crystal that really has none."], "caution": "The crystal's structure or ground state is in some doubt; see the notes after the results.", "values": {"highest_mode_slope_cm-1_per_GPa": 4.5, "highest_mode_gruneisen_parameter": 1.11, "least_gruneisen_parameter_of_modes_from_50_cm-1": 0.07, "modes": [{"frequency_cm-1": 133, "symmetry": "Au", "allowed_in": "infrared", "gruneisen_parameter": 1.1, "slope_cm-1_per_GPa": 1.0, "kinetic_energy_and_motion": "Cu 61%, La 30%"}, {"frequency_cm-1": 140, "symmetry": "Bu", "allowed_in": "infrared", "gruneisen_parameter": 0.9, "slope_cm-1_per_GPa": 0.8, "kinetic_energy_and_motion": "Cu 55%, La 42%"}, {"frequency_cm-1": 146, "symmetry": "Bg", "allowed_in": "Raman", "gruneisen_parameter": 1.2, "slope_cm-1_per_GPa": 1.2, "kinetic_energy_and_motion": "La 98%"}, {"frequency_cm-1": 148, "symmetry": "Bu", "allowed_in": "infrared", "gruneisen_parameter": 1.4, "slope_cm-1_per_GPa": 1.4, "kinetic_energy_and_motion": "La 51%, Cu 41%"}, {"frequency_cm-1": 151, "symmetry": "Bg", "allowed_in": "Raman", "gruneisen_parameter": 1.2, "slope_cm-1_per_GPa": 1.2, "kinetic_energy_and_motion": "La 99%"}, {"frequency_cm-1": 162, "symmetry": "Au", "allowed_in": "infrared", "gruneisen_parameter": 0.9, "slope_cm-1_per_GPa": 0.9, "kinetic_energy_and_motion": "Cu 87%"}, {"frequency_cm-1": 166, "symmetry": "Ag", "allowed_in": "Raman", "gruneisen_parameter": 1.8, "slope_cm-1_per_GPa": 1.9, "kinetic_energy_and_motion": "La 99%"}, {"frequency_cm-1": 173, "symmetry": "Au", "allowed_in": "infrared", "gruneisen_parameter": 1.18, "slope_cm-1_per_GPa": 1.3, "kinetic_energy_and_motion": "Cu 73%, O 16%"}, {"frequency_cm-1": 175, "symmetry": "Bu", "allowed_in": "infrared", "gruneisen_parameter": 0.11, "slope_cm-1_per_GPa": 0.1, "kinetic_energy_and_motion": "Cu 82%"}, {"frequency_cm-1": 187, "symmetry": "Au", "allowed_in": "infrared", "gruneisen_parameter": 1.26, "slope_cm-1_per_GPa": 1.6, "kinetic_energy_and_motion": "Cu 67%, O 33%"}, {"frequency_cm-1": 190, "symmetry": "Au", "allowed_in": "infrared", "gruneisen_parameter": 1.27, "slope_cm-1_per_GPa": 1.6, "kinetic_energy_and_motion": "Cu 73%, O 17%"}, {"frequency_cm-1": 192, "symmetry": "Bu", "allowed_in": "infrared", "gruneisen_parameter": 0.07, "slope_cm-1_per_GPa": 0.1, "kinetic_energy_and_motion": "Cu 87%"}, {"frequency_cm-1": 248, "symmetry": "Bu", "allowed_in": "infrared", "gruneisen_parameter": 1.17, "slope_cm-1_per_GPa": 1.9, "kinetic_energy_and_motion": "Cu 66%, O 23%"}, {"frequency_cm-1": 249, "symmetry": "Ag", "allowed_in": "Raman", "gruneisen_parameter": 1.87, "slope_cm-1_per_GPa": 3.0, "kinetic_energy_and_motion": "O 100%"}, {"frequency_cm-1": 265, "symmetry": "Bu", "allowed_in": "infrared", "gruneisen_parameter": 1.03, "slope_cm-1_per_GPa": 1.8, "kinetic_energy_and_motion": "Cu 73%, O 21%"}, {"frequency_cm-1": 278, "symmetry": "Bg", "allowed_in": "Raman", "gruneisen_parameter": 1.71, "slope_cm-1_per_GPa": 3.1, "kinetic_energy_and_motion": "O 99%"}, {"frequency_cm-1": 288, "symmetry": "Bg", "allowed_in": "Raman", "gruneisen_parameter": 1.68, "slope_cm-1_per_GPa": 3.2, "kinetic_energy_and_motion": "O 99%"}, {"frequency_cm-1": 295, "symmetry": "Ag", "allowed_in": "Raman", "gruneisen_parameter": 1.51, "slope_cm-1_per_GPa": 2.9, "kinetic_energy_and_motion": "O 100%"}, {"frequency_cm-1": 310, "symmetry": "Au", "allowed_in": "infrared", "gruneisen_parameter": 1.01, "slope_cm-1_per_GPa": 2.1, "kinetic_energy_and_motion": "Cu 90%"}, {"frequency_cm-1": 328, "symmetry": "Bu", "allowed_in": "infrared", "gruneisen_parameter": 1.18, "slope_cm-1_per_GPa": 2.5, "kinetic_energy_and_motion": "O 92%"}, {"frequency_cm-1": 354, "symmetry": "Bu", "allowed_in": "infrared", "gruneisen_parameter": 0.91, "slope_cm-1_per_GPa": 2.1, "kinetic_energy_and_motion": "O 90%"}, {"frequency_cm-1": 362, "symmetry": "Bg", "allowed_in": "Raman", "gruneisen_parameter": 1.28, "slope_cm-1_per_GPa": 3.0, "kinetic_energy_and_motion": "O 100%; stretches Cu–O"}, {"frequency_cm-1": 384, "symmetry": "Au", "allowed_in": "infrared", "gruneisen_parameter": 1.07, "slope_cm-1_per_GPa": 2.7, "kinetic_energy_and_motion": "O 83%, Cu 17%"}, {"frequency_cm-1": 392, "symmetry": "Ag", "allowed_in": "Raman", "gruneisen_parameter": 1.51, "slope_cm-1_per_GPa": 3.9, "kinetic_energy_and_motion": "O 100%; stretches Cu–O"}, {"frequency_cm-1": 419, "symmetry": "Au", "allowed_in": "infrared", "gruneisen_parameter": 0.95, "slope_cm-1_per_GPa": 2.6, "kinetic_energy_and_motion": "O 90%"}, {"frequency_cm-1": 440, "symmetry": "Bg", "allowed_in": "Raman", "gruneisen_parameter": 1.24, "slope_cm-1_per_GPa": 3.6, "kinetic_energy_and_motion": "O 100%"}, {"frequency_cm-1": 446, "symmetry": "Bu", "allowed_in": "infrared", "gruneisen_parameter": 1.36, "slope_cm-1_per_GPa": 4.0, "kinetic_energy_and_motion": "O 71%, Cu 29%; stretches Cu–O"}, {"frequency_cm-1": 473, "symmetry": "Au", "allowed_in": "infrared", "gruneisen_parameter": 1.38, "slope_cm-1_per_GPa": 4.3, "kinetic_energy_and_motion": "O 80%, Cu 20%; stretches Cu–O"}, {"frequency_cm-1": 477, "symmetry": "Ag", "allowed_in": "Raman", "gruneisen_parameter": 1.25, "slope_cm-1_per_GPa": 3.9, "kinetic_energy_and_motion": "O 100%; stretches Cu–O"}, {"frequency_cm-1": 485, "symmetry": "Bu", "allowed_in": "infrared", "gruneisen_parameter": 1.28, "slope_cm-1_per_GPa": 4.1, "kinetic_energy_and_motion": "O 74%, Cu 26%; stretches Cu–O"}, {"frequency_cm-1": 497, "symmetry": "Au", "allowed_in": "infrared", "gruneisen_parameter": 1.26, "slope_cm-1_per_GPa": 4.1, "kinetic_energy_and_motion": "O 73%, Cu 27%; stretches Cu–O"}, {"frequency_cm-1": 510, "symmetry": "Bg", "allowed_in": "Raman", "gruneisen_parameter": 0.93, "slope_cm-1_per_GPa": 3.1, "kinetic_energy_and_motion": "O 100%; stretches Cu–O"}, {"frequency_cm-1": 511, "symmetry": "Ag", "allowed_in": "Raman", "gruneisen_parameter": 1.18, "slope_cm-1_per_GPa": 4.0, "kinetic_energy_and_motion": "O 100%; stretches Cu–O"}, {"frequency_cm-1": 529, "symmetry": "Bg", "allowed_in": "Raman", "gruneisen_parameter": 1.22, "slope_cm-1_per_GPa": 4.2, "kinetic_energy_and_motion": "O 100%; stretches Cu–O"}, {"frequency_cm-1": 565, "symmetry": "Bu", "allowed_in": "infrared", "gruneisen_parameter": 1.24, "slope_cm-1_per_GPa": 4.6, "kinetic_energy_and_motion": "O 76%, Cu 24%; stretches Cu–O"}, {"frequency_cm-1": 567, "symmetry": "Ag", "allowed_in": "Raman", "gruneisen_parameter": 0.94, "slope_cm-1_per_GPa": 3.5, "kinetic_energy_and_motion": "O 100%; stretches Cu–O"}, {"frequency_cm-1": 580, "symmetry": "Au", "allowed_in": "infrared", "gruneisen_parameter": 1.2, "slope_cm-1_per_GPa": 4.6, "kinetic_energy_and_motion": "O 76%, Cu 24%; stretches Cu–O"}, {"frequency_cm-1": 597, "symmetry": "Bu", "allowed_in": "infrared", "gruneisen_parameter": 1.12, "slope_cm-1_per_GPa": 4.4, "kinetic_energy_and_motion": "O 78%, Cu 22%; stretches Cu–O"}, {"frequency_cm-1": 620, "symmetry": "Au", "allowed_in": "infrared", "gruneisen_parameter": 1.11, "slope_cm-1_per_GPa": 4.5, "kinetic_energy_and_motion": "O 86%; stretches Cu–O"}], "bulk_modulus_GPa": 152, "percent_change_of_axes_for_1_percent_of_volume": {"a": 0.43, "b": 0.14, "c": 0.4}}, "structure": {"cell": {"a": 8.201, "b": 9.746, "c": 5.843, "beta": 133.87}, "sites": [["La", "4e", 0, 0.3754, 0.25], ["Cu", "4a", 0, 0, 0], ["Cu", "4c", 0.25, 0.25, 0], ["O", "8f", 0.1504, 0.1757, 0.1761], ["O", "8f", 0.2261, 0.4221, 0.1117]], "relaxed_in": "r²SCAN", "starting_structure": "a calculated one from the Materials Project"}, "ground_state": {"method": "r²SCAN", "program": "dft", "energy_above_hull_meV_per_atom": 0, "magnetic_order": "antiferromagnetic", "kind_of_order_is_decided_in_this_method": false}, "notes_on_the_results": {"notes": ["A separate calculation of its harmonic spectrum, by frozen waves, found no imaginary mode at its own wavevectors.", "The remaining notes are on the crystal's structure and ground state.", "The magnetic order is undecided, since the lowest states are too close to rank with confidence.", "Without a U, the gap in r²SCAN of a compound with moments on an open d shell can be several times too narrow."]}, "run_times": {"this_property": ["r²SCAN relaxation in a fixed cell, 7 runs (14 atoms, 252 k-points, spin-polarised): from 21 s (2 steps) to 53 s (5 steps) on 16 vCPUs (AMD EPYC), summing to 4.0 min.", "r²SCAN finite-difference Γ-point phonons with their ground state, 3 runs (14 atoms, 252 k-points, spin-polarised): 10 to 15 min each on 16 vCPUs (AMD EPYC), summing to 37 min.", "Together these used 11 vCPU-hours."]}}